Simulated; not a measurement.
{"formula": "Sc2NiRh3", "space_group": "R-3m", "property": "relaxed structure and formation energy", "method": {"name": "r²SCAN", "program": "dft", "known_error": "On alloys and other crystals with few anions or none in our tests, it missed measured formation enthalpies by 0.05 eV per atom and volumes by 1.5% on average. Its competing phases and elements may have used any of our builds. Put on one zero, their energies agreed within 0.13 meV per atom in nine of ten, but about one magnetic run in fifty ended in another state."}, "notes": ["A learned potential took the relaxation's first steps, and DFT finished it. No distortion of lower symmetry was looked for, except any that an order of spins or orbitals brings, so the crystal may be unstable against one.", "The hull is built from a list of measured and predicted phases of these elements, in the same method. Most of those were relaxed by a learned potential and then loosely by DFT, which in a few left the potential's cell as it was.", "In our tests the cohesive energies of 22 transition metals missed by 0.4 eV per atom on average, and a compound carries its elements' errors in proportion.", "The states at the Fermi level are averaged over about 0.1 eV.", "The formation energy is relative to hcp Sc (ferromagnetic in r²SCAN, unlike the real metal; the moments lower that metal by about 40 meV per Sc atom), ferromagnetic fcc Ni and fcc Rh.", "Our list of phases has no other structure of this formula, so none was compared."], "values": {"formation_energy_eV_per_atom": -0.699, "energy_above_hull_meV_per_atom": 53, "cohesive_energy_eV_per_atom": 5.54, "band_gap_eV": 0.0, "states_at_fermi_level_per_eV_per_atom": 0.7, "unenhanced_sommerfeld_coefficient_mJ_per_K2_per_mol_of_atoms": 1.65, "density_g_per_cm3": 8.19, "volume_Å3_per_atom": 15.45, "magnetic_order": "none", "dimensions_of_bonding": 3, "is_polar": false, "nearest_neighbours_Å": {"Ni–Rh": 2.48, "Sc–Rh": 2.87}, "neighbours": {"Sc": "9 Rh (3 at 2.87 and 6 at 3.01 Å), 4 Sc (1 at 3.03 and 3 at 3.14 Å) and 3 Ni at 3.04 Å", "Ni": "6 Rh at 2.48 Å and 6 Sc at 3.04 Å [icosahedron]", "Rh": "2 Ni at 2.48 Å, 4 Rh at 2.60 Å and 6 Sc (2 at 2.87 and 4 at 3.01 Å) [icosahedron]"}, "lowest_mixture_of_other_formulas": [{"formula": "ScRh", "space_group": "Pm-3m", "share_of_atoms": 0.5, "formation_energy_eV_per_atom": -1.075, "structure_is_from": "the Materials Project"}, {"formula": "ScRh3", "space_group": "Pm-3m", "share_of_atoms": 0.333, "formation_energy_eV_per_atom": -0.646, "structure_is_from": "the Materials Project"}, {"formula": "Ni", "share_of_atoms": 0.167}], "energy_above_that_mixture_meV_per_atom": 53}, "structure": {"cell": {"a": 5.2, "c": 11.877}, "sites": [["Sc", "6c", 0, 0, 0.3724], ["Ni", "3a", 0, 0, 0], ["Rh", "9d", 0.5, 0, 0.5]], "relaxed_in": "r²SCAN", "before_relaxation": {"source": "a guess, made by putting other elements into a known structure and scaling its cell", "space_group": "R-3m", "cell": {"a": 5.135, "c": 11.916}, "sites": [["Sc", "6c", 0, 0, 0.3742], ["Ni", "3a", 0, 0, 0], ["Rh", "9d", 0.5, 0, 0.5]]}}, "notes_on_the_results": {"notes": ["No lower state came from starting with parallel or opposed spins."]}, "run_times": {"relaxation_and_ground_state": ["The learned potential PET-OMat, first guess at the structure, which DFT may not use (6 atoms): 11 s on 4 vCPUs (AMD EPYC).", "r²SCAN single point, 10 runs: from 6 s (6 atoms, 7×7×7 k-mesh, light settings) to 30 s (12 atoms, 242 k-points, spin-polarised, light settings) on 4 vCPUs (AMD EPYC), summing to 1.9 min.", "r²SCAN single point, 2 runs (12 atoms, spin-polarised, light settings): 13 s (216 k-points) and 16 s (256 k-points) on 16 vCPUs (AMD EPYC).", "r²SCAN relaxation (6 atoms, 432 k-points, 5 steps): 13 s on 4 vCPUs (AMD EPYC).", "r²SCAN relaxation (6 atoms, 10×10×10 k-mesh, 4 steps): 10 s on 16 vCPUs (AMD EPYC).", "r²SCAN single point with band energies (6 atoms, 8×8×8 k-mesh, bands at 247 k-points): 16 s on 4 vCPUs (AMD EPYC).", "Together these used 21 vCPU-minutes."]}}